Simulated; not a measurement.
{"formula": "TlCoFe2Br8", "space_group": "P1", "property": "relaxed structure and formation energy", "method": {"name": "r²SCAN+U+rVV10 (U = 2.3 eV on Co and 2.5 eV on Fe)", "program": "our DFT code", "known_error": "On oxides and halides with a U in our tests, it missed measured formation enthalpies by 0.03 eV per atom and volumes by 2% on average. Its competing phases and elements may have used any of our builds. Put on one zero, their energies agreed within 0.13 meV per atom in nine of ten, but about one magnetic run in fifty ended in another state."}, "notes": ["A learned potential took the relaxation's first steps, and DFT finished it. No distortion of lower symmetry was looked for, except any that an order of spins or orbitals brings, so the crystal may be unstable against one.", "The values with spin–orbit coupling rest on a further run, with no atom moved and the spins started along c. All the others leave it out. In our tests on six compounds, our DFT code and VASP differed by 0.01 eV per atom on average in the coupling's effect on the formation energy.", "The hull is built from a list of measured and predicted phases of these elements, in the same method. Most of those were relaxed by a learned potential and then loosely by DFT, which in a few left the potential's cell as it was.", "The energies of the metals with a U, and of O₂, F₂ and Cl₂, each have a shift that is fitted to measured formation enthalpies.", "A label such as Fe1 counts that element's sites, in the structure's order.", "Our list of phases has no other structure of this formula, so none was compared.", "In our tests on five chlorides and bromides, the gap in r²SCAN with a U was up to 1.5 eV too narrow.", "r²SCAN+U+rVV10 can choose the wrong magnetic order, or give one to a crystal that really has none.", "With a U, an order of the d orbitals can distort a crystal far more than it really does."], "caution": "Some of these results are doubtful; see the notes after them.", "values": {"formation_energy_eV_per_atom": -0.689, "energy_above_hull_meV_per_atom": 80, "band_gap_eV": 1.05, "gap_is_direct": true, "least_direct_gap_eV": 1.05, "density_g_per_cm3": 4.65, "volume_Å3_per_atom": 30.18, "magnetic_order": "ferrimagnetic", "kind_of_order_is_decided_in_this_method": false, "net_moment_μB_per_formula_unit": 6.0, "formation_energy_with_spin_orbit_eV_per_atom": -0.671, "band_gap_with_spin_orbit_eV": 1.04, "dimensions_of_bonding": 3, "is_polar": true, "nearest_neighbours_Å": {"Fe–Br": 2.32, "Co–Br": 2.5, "Tl–Br": 3.17}, "neighbours": {"Tl": "6 Br at 3.17 to 3.68 Å [2 more Br at 3.87 to 3.94 Å]", "Co": "6 Br at 2.50 to 2.69 Å [CoBr₆ octahedron, angles 85 to 96°]", "Fe1": "4 Br at 2.40 to 2.53 Å [FeBr₄, with angles of 97 to 131°]", "Fe2": "4 Br at 2.32 to 2.39 Å [FeBr₄ tetrahedron, angles 105 to 117°]", "Br1, Br3 and Br6": "1 Fe at 2.38 to 2.52 Å, 1 Co at 2.56 to 2.69 Å (Fe–Br–Co 121 to 125°) and 1 Tl at 3.25 to 3.59 Å", "Br2 and Br7": "1 Fe at 2.36 to 2.44 Å and 1 Co at 2.50 to 2.61 Å (Fe–Br–Co 112 to 125°)", "Br4": "1 Fe at 2.40 Å and 1 Tl at 3.21 Å (Fe–Br–Tl 116°)", "Br5": "1 Fe at 2.32 Å and 1 Tl at 3.68 Å (Fe–Br–Tl 131°)", "Br8": "1 Fe at 2.53 Å, 1 Co at 2.58 Å (Fe–Br–Co 124°) and 1 Tl at 3.17 Å"}, "lowest_mixture_of_other_formulas": [{"formula": "FeBr2", "space_group": "P-3m1", "share_of_atoms": 0.375, "formation_energy_eV_per_atom": -0.838, "structure_is_from": "the Materials Project"}, {"formula": "CoBr2", "space_group": "P-3m1", "share_of_atoms": 0.25, "formation_energy_eV_per_atom": -0.68}, {"formula": "TlFeBr3", "space_group": "Pnma", "share_of_atoms": 0.208, "formation_energy_eV_per_atom": -0.907, "structure_is_from": "the Materials Project"}, {"formula": "TlBr3", "space_group": "C2/m", "share_of_atoms": 0.167, "formation_energy_eV_per_atom": -0.577, "structure_is_by_analogy": true}], "energy_above_that_mixture_meV_per_atom": 80}, "structure": {"cell": {"a": 6.427, "b": 6.468, "c": 9.356, "alpha": 83.37, "beta": 84.04, "gamma": 70.02}, "sites": [["Tl", "1a", 0, 0, 0], ["Co", "1a", 0.0162, 0.9589, 0.4781], ["Fe", "1a", 0.3786, 0.3281, 0.2683], ["Fe", "1a", 0.6195, 0.5623, 0.6956], ["Br", "1a", 0.2251, 0.6844, 0.6947], ["Br", "1a", 0.2454, 0.1946, 0.5021], ["Br", "1a", 0.2703, 0.7393, 0.2788], ["Br", "1a", 0.3468, 0.2488, 0.029], ["Br", "1a", 0.7149, 0.6278, 0.9144], ["Br", "1a", 0.7319, 0.1719, 0.6873], ["Br", "1a", 0.7648, 0.7153, 0.4832], ["Br", "1a", 0.7915, 0.2377, 0.2842]], "relaxed_in": "r²SCAN+U+rVV10 (U = 2.3 eV on Co and 2.5 eV on Fe)", "before_relaxation": {"source": "a calculated one from the Alexandria database", "space_group": "C2/m", "cell": {"a": 10.968, "b": 7.505, "c": 9.541, "beta": 95.13}, "sites": [["Tl", "2a", 0, 0, 0], ["Co", "2c", 0, 0, 0.5], ["Fe", "4i", 0.3772, 0, 0.7086], ["Br", "4i", 0.2328, 0, 0.5082], ["Br", "4i", 0.3025, 0, 0.9317], ["Br", "8j", 0.0108, 0.2429, 0.6995]]}}, "notes_on_the_results": {"notes": ["The crystal's relaxation began in space group C2/m with 12 atoms in the primitive cell, and didn't keep that symmetry.", "Through its 6 Br, Tl shares edges with 2 Co, and corners with 6 Fe. Through its 6 Br, Co shares edges with 2 Tl, and corners with 6 Fe. Through its 4 Br, each Fe shares corners with 3 Tl and 3 Co.", "The formation energy is relative to hcp Tl, Co's fitted energy, Fe's fitted energy and solid Br₂.", "The magnetic order is undecided, since the lowest states are too close to rank with confidence.", "Occupations of the d shells' natural orbitals, out of 1 for each spin, with U = 2.3 eV on Co and 2.5 eV on Fe: Co, majority 1.00 × 3, 0.99 × 2 and minority 1.00, 0.99, 0.16, 0.14, 0.04; Fe2, majority 1.00 × 5 and minority 0.27, 0.26 × 2, 0.14, 0.13; Fe1, majority 1.00 × 4, 0.99 and minority 0.99, 0.12, 0.09, 0.06, 0.05.", "The electrons with a U may settle in several states, and this is the lowest that a search found in this cell. The orbitals with a U have less symmetry than the starting structure, and the atoms were free to follow.", "The band gap is direct, at the zone-boundary point k = (0, 0.5, 0.5). Both edges of the gap belong to the minority spin. Here k is in the reciprocal axes of the conventional cell."]}, "run_times": {"relaxation_and_ground_state": ["The learned potential PET-OMat, first guess at the structure, which DFT may not use (12 atoms): 8 s on 4 vCPUs (Intel Xeon).", "Our DFT code, r²SCAN+U+rVV10 single point, 11 runs (12 atoms): from 27 s (18 k-points, light settings) to 2.5 min (18 k-points, spin-polarised, light settings) on 4 vCPUs (Intel Xeon), summing to 17 min.", "Our DFT code, r²SCAN+U+rVV10 single point, 35 runs (spin-polarised): from 12 s (12 atoms, 32 k-points) to 3.0 min (24 atoms, 9 k-points, light settings) on 16 vCPUs, summing to 28 min.", "Our DFT code, r²SCAN+U+rVV10 search for the lowest filling of the orbitals, 3 runs (12 atoms, spin-polarised, light settings): from 7.0 min (8 k-points) to 18 min (9 k-points) on 4 vCPUs (Intel Xeon), summing to 34 min.", "Our DFT code, r²SCAN+U+rVV10 relaxation, 7 runs (spin-polarised): from 66 s (24 atoms, 16 k-points, 8 steps) to 4.0 min (12 atoms, 120 k-points, 2 steps) on 16 vCPUs, summing to 17 min.", "Our DFT code, r²SCAN+U+rVV10 single point with band energies, 4 runs (12 atoms, spin-polarised): from 34 s (18 k-points, bands at 16 k-points) to 84 s (120 k-points, bands at 48 k-points) on 16 vCPUs (Intel Xeon), summing to 4.0 min.", "Our DFT code, r²SCAN+U+rVV10+SOC single point with band energies (12 atoms, 18 k-points, bands at 16 k-points): 57 s on 16 vCPUs (Intel Xeon).", "Together these used 17 vCPU-hours."]}}